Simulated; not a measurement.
{"formula": "Zr3CN2", "space_group": "Immm", "property": "plasma frequency and Fermi velocity", "method": {"name": "r²SCAN", "program": "The DFT code and BoltzTraP2 26.3.1", "known_error": "In our tests on 28 metals, its plasma frequencies missed the measured ones by 13% in the median and were mostly too high, most of all in the magnets Fe and FeSn, at 1.7 and 2.6 times the measured."}, "notes": ["BoltzTraP2 interpolated the bands from 438 irreducible k-points. The sums over the Fermi surface are at 300 K, without spin–orbit coupling. The plasma frequency is Drude's, unscreened. All electrons are taken to have one mean free path λ, which isn't calculated. Correlations that make electrons heavier are left out."], "structure": {"cell": {"a": 3.273, "b": 4.622, "c": 9.837}, "sites": [["Zr", "2a", 0, 0, 0], ["Zr", "4i", 0, 0, 0.3359], ["C", "2d", 0.5, 0, 0.5], ["N", "4j", 0.5, 0, 0.1656]], "relaxed_in": "r²SCAN", "starting_structure": "a calculated one from the Alexandria database"}, "values": {"plasma_frequency_eV": 6.71, "rms_fermi_velocity_1e5_m_per_s": 8.66, "resistivity_times_mean_free_path_1e-16_ohm_m2": 9.97, "lowest_plasma_frequency_eV": 5.86, "highest_plasma_frequency_eV": 7.41, "resistivity_times_mean_free_path_along_best_axis_1e-16_ohm_m2": 8.6, "resistivity_times_mean_free_path_along_worst_axis_1e-16_ohm_m2": 12.1}, "ground_state": {"method": "r²SCAN", "program": "dft", "energy_above_hull_meV_per_atom": 0, "magnetic_order": "none"}, "notes_on_the_results": {"notes": ["The plasma frequency is 7.41 eV along b, 6.77 along a and 5.86 along c, with a root mean square of 6.71. On their own k-mesh, these sums have 0.29 states per eV and atom at the Fermi level.", "The resistivity times λ is 8.60 × 10⁻¹⁶ Ω m² along b, 9.78 along a and 12.1 along c, with a harmonic mean of 9.97."]}, "run_times": {"this_property": ["r²SCAN single point with band energies, 2 runs (6 atoms, 576 k-points): 13 s (bands at 159 k-points) and 19 s (bands at 320 k-points) on 4 vCPUs (AMD EPYC).", "r²SCAN single point with band energies (6 atoms, 576 k-points, bands at 438 k-points): 7 s on 16 vCPUs (AMD EPYC).", "BoltzTraP2, band interpolation and Boltzmann transport, 2 runs (6 atoms, 4 bands): 9 s (159 irreducible k-points) and 10 s (438 irreducible k-points) on 4 vCPUs (AMD EPYC).", "Together these used 5.3 vCPU-minutes."]}}